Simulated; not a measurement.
{"formula": "KWO(P2O7)", "space_group": "P2_1/c", "property": "band gap", "method": {"name": "HSE06, without phonons or spin–orbit coupling", "program": "dft", "known_error": "In our one test on a magnet of a 4d or 5d metal HSE06's gap was about 2 eV wider than the measured one, and in 44 magnetic insulators of 3d metals it missed by 0.7 eV on average."}, "notes": ["The least direct gap is taken within one spin.", "HSE06's band edges were sought on its k-mesh, at points where the ground state's bands lie at or near their edges, and where its own levels pointed to a narrower gap. So a place that symmetry doesn't fix is usually taken from those bands, and is only rough.", "Excitations within a partly filled d shell can absorb light far below this gap.", "Spin–orbit coupling, which is left out, may change this gap.", "An atomic sphere holds only a third to three quarters of a 4d or 5d ion's spin.", "Coordinates of k are in the reciprocal axes of the conventional cell.", "The remaining notes are on the crystal's structure and ground state.", "The gap in r²SCAN+U may be too narrow, but a U on Mo or W can also open a gap in a crystal that is really a metal.", "The magnetic orders were compared without spin–orbit coupling, which is strong on W, and can change which is lowest.", "r²SCAN+U can choose the wrong magnetic order, or give one to a crystal that really has none.", "A U can give moments to a compound with one d electron that really has none, as it does the metal SrVO₃, and VO₂, whose ions really pair."], "caution": "Some of these results are doubtful; see the notes after them.", "values": {"band_gap_eV": 2.91, "gap_type": "between opposite spins", "valence_top_at": "zone-boundary point k = (0.5, 0, 0)", "conduction_bottom_at": "Γ", "least_direct_gap_eV": 3.07, "least_direct_gap_at": "near k = (0.45, 0, −0.57)", "band_gap_with_spin_orbit_eV": null, "sizes_of_the_largest_moments_within_atomic_spheres_μB": {"W": 0.34}}, "structure": {"cell": {"a": 5.063, "b": 11.814, "c": 12.566, "beta": 112.68}, "sites": [["K", "4e", 0.1765, 0.1299, 0.4491], ["W", "4e", 0.4068, 0.1179, 0.1676], ["P", "4e", 0.1126, 0.0655, 0.867], ["P", "4e", 0.1155, 0.6942, 0.849], ["O", "4e", 0.0435, 0.2107, 0.118], ["O", "4e", 0.0691, 0.1758, 0.7877], ["O", "4e", 0.1416, 0.5881, 0.9147], ["O", "4e", 0.1854, 0.5298, 0.6427], ["O", "4e", 0.2445, 0.5261, 0.3186], ["O", "4e", 0.2994, 0.1073, 0.985], ["O", "4e", 0.4074, 0.7374, 0.8549], ["O", "4e", 0.497, 0.1285, 0.3127]], "relaxed_in": "r²SCAN+U (U = 3 eV on W)", "starting_structure": "a measured one from the Crystallography Open Database"}, "ground_state": {"method": "r²SCAN+U", "program": "dft", "energy_above_hull_meV_per_atom": 0, "band_gap_eV": 2.87, "band_gap_with_spin_orbit_eV": 2.79, "magnetic_order": "ferromagnetic", "kind_of_order_is_decided_in_this_method": false}, "notes_on_the_results": {"notes": ["The valence top is in the majority spin, and the conduction bottom in the other.", "HSE06 can hold up moments and open a false gap in a compound of a 4d or 5d metal that is really a metal, as many ruthenates and molybdates are.", "HSE06 with spin–orbit coupling isn't set up here for magnets. The change that the coupling makes in r²SCAN+U would leave a gap of 2.83 eV, but what it does to this partly filled shell there needn't hold in HSE06.", "The remaining notes are on the crystal's structure and ground state.", "The magnetic order is undecided, since the lowest states are too close to rank with confidence.", "The gap depends on the order: in r²SCAN+U and on the same k-points, another state, with opposed spins and no net moment, has a gap that is 0.05 eV wider."]}, "run_times": {"this_property": ["HSE06 single point with band energies, 2 runs (48 atoms, 12 k-points, bands at 5 k-points, spin-polarised): 68 to 88 s each on 32 vCPUs (AMD EPYC).", "PBEsol+U single point, 2 runs (48 atoms, 4 k-points, spin-polarised): 19 s each on 4 vCPUs (AMD EPYC).", "PBEsol+U search for the lowest filling of the orbitals (48 atoms, 4 k-points, spin-polarised, light settings): 1.9 min on 4 vCPUs (AMD EPYC).", "Together these used 93 vCPU-minutes."]}}